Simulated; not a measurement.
{"formula": "Y3AlVS7", "space_group": "P6_3", "property": "band gap and magnetic moments under pressure", "method": {"name": "r²SCAN, from cells of slightly less and more volume with the shape and atoms relaxed, at 0 K", "program": "dft", "known_error": "In our tests of r²SCAN on nine mostly stiff crystals without moments, the gap's dE/d ln V was on average 1.0 eV from the measured one and its dE/dP 7 meV per GPa, though a soft crystal's error per GPa can be many times that, and those tests say nothing of a magnet's slopes."}, "notes": ["The remaining notes are on the crystal's structure and ground state.", "r²SCAN can choose the wrong magnetic order, or give one to a crystal that really has none."], "caution": "Some of these results are doubtful; see the notes after them.", "values": {"gap_slope_with_pressure_meV_per_GPa": -1.0, "gap_slope_with_log_volume_eV": 0.07, "least_direct_gap_slope_with_log_volume_eV": 0.21, "log_moment_slope_with_log_volume": 0.2, "hydrostatic_bulk_modulus_GPa": 65.5}, "structure": {"cell": {"a": 9.629, "c": 6.156}, "sites": [["Y", "6c", 0.1535, 0.3789, 0], ["Al", "2b", "1/3", "2/3", 0.4254], ["V", "2a", 0, 0, 0.3406], ["S", "2b", "1/3", "2/3", 0.788], ["S", "6c", 0.0919, 0.5712, 0.2707], ["S", "6c", 0.1029, 0.2365, 0.5932]], "relaxed_in": "r²SCAN", "starting_structure": "a guess, made by putting other elements into another crystal's structure, and relaxing or resizing it with learned potentials"}, "ground_state": {"method": "r²SCAN", "program": "dft", "energy_above_hull_meV_per_atom": 0, "band_gap_eV": 1.41, "magnetic_order": "antiferromagnetic"}, "notes_on_the_results": {"notes": ["With 2% less and more volume (steps of 0.02 in ln V), and the shape and atoms relaxed, in the same magnetic order, the pressure changes by +1.38 and −1.24 GPa, which is a bulk modulus of 65.5 GPa. Each 1% of volume changes a by 0.36% and c by 0.28%.", "The r²SCAN gap changes by −2 meV when squeezed and by 0 meV when stretched, so dE/d ln V is 0.07 eV and dE/dP is −1.0 meV per GPa. The two sides differ, so that slope is rough.", "The least direct gap changes by −5 meV when squeezed and by +4 meV when stretched, so its dE/d ln V is 0.21 eV and its dE/dP is −3.2 meV per GPa.", "The integral of the spin density's size, which is 0.24 μB per atom, changes by −0.41% when squeezed and by +0.39% when stretched, so d ln m/d ln V is 0.20.", "A slope of under 1 eV in the volume is within the method's error, so even its sign is unsure.", "The remaining notes are on the crystal's structure and ground state.", "Without a U, the gap in r²SCAN of a compound with moments on an open d shell can be several times too narrow."]}, "run_times": {"this_property": ["r²SCAN relaxation in a fixed cell, 5 runs (24 atoms, 96 k-points, spin-polarised): from 43 s (3 steps) to 88 s (5 steps) on 16 vCPUs (AMD EPYC), summing to 5.1 min.", "r²SCAN single point with band energies, 3 runs (24 atoms, 96 k-points, spin-polarised): from 33 s to 57 s (both of those: bands at 44 k-points) on 16 vCPUs (AMD EPYC), summing to 2.1 min.", "Together these used 1.9 vCPU-hours."]}}